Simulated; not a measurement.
{"formula": "CsFePO4·6H2O", "space_group": "Imm2", "property": "magnetic ordering temperature, exchange couplings and magnons", "method": {"name": "r²SCAN+U (U = 2.5 eV on Fe) fit to collinear orders' energies, with a classical Monte Carlo", "program": "The DFT code and UppASD 6.0.2", "known_error": "On oxides and fluorides with a U it was mostly too low, and came within a quarter of the measured ordering temperature for 7 of 9 in our first test but only 1 of 11 in a second, where it gave 0.1 to 2 times the measured one, and it was far too high for a ferromagnetic iodide."}, "notes": ["These values belong to the calculated collinear order, which may well not be the real one, and another order would have others.", "The couplings are from the energies of collinear orders, with the relaxed crystal held. 8 runs were made, in cells of up to 50 atoms. The k-meshes have 24 points.", "The model leaves out anisotropy, which can hold a collinear order against a small gain.", "The Curie–Weiss temperature is much rougher than an ordering temperature, and can have the wrong sign where couplings compete.", "A coupling's neighbours are the number of such pairs that an atom of its first site has, on average.", "With the same couplings, quantum spins S would have mean-field and Curie–Weiss temperatures (S + 1)/S times as large as these classical ones.", "With a U the couplings and magnons may still be too strong. Classical spins order too low, which can hide that in the temperature.", "The remaining notes are on the crystal's structure and ground state.", "In our tests on oxides, the gap in r²SCAN with a U missed measured ones by 0.5 eV on average, and was about as often too wide as too narrow.", "r²SCAN+U can choose the wrong magnetic order, or give one to a crystal that really has none.", "With a U, an order of the d orbitals can distort a crystal far more than it really does."], "caution": "Some of these results are doubtful; see the notes after them.", "structure": {"cell": {"a": 6.942, "b": 7.243, "c": 10.116}, "sites": [["Cs", "2a", 0, 0, 0], ["Fe", "2b", 0, 0.5, 0.2661], ["H", "4c", 0.3834, 0, 0.4954], ["H", "4d", 0, 0.3842, 0.5258], ["H", "8e", 0.1732, 0.1992, 0.6993], ["H", "8e", 0.215, 0.1833, 0.3159], ["P", "2a", 0, 0, 0.4976], ["O", "2b", 0, 0.5, 0.0518], ["O", "2b", 0, 0.5, 0.4739], ["O", "4c", 0.1814, 0, 0.4088], ["O", "4d", 0, 0.174, 0.5862], ["O", "8e", 0.2268, 0.3032, 0.269]], "relaxed_in": "r²SCAN+U (U = 2.5 eV on Fe)", "starting_structure": "a calculated one from the Materials Project"}, "values": {"curie_temperature_K": null, "mean_field_temperature_K": null, "curie_weiss_temperature_K": -0.36, "model_keeps_the_order": false, "magnon_bandwidth_meV": null, "mean_spins_with_what_they_induce_μB": {"Fe": 4.0}, "chief_couplings": [{"pair": "Fe–Fe", "distance_Å": 6.94, "neighbours": 2, "J_meV": -0.02}, {"pair": "Fe–Fe", "distance_Å": 7.12, "neighbours": 8, "J_meV": -0.01}, {"pair": "Fe–Fe", "distance_Å": 7.24, "neighbours": 2, "J_meV": 0.0}]}, "ground_state": {"method": "r²SCAN+U", "program": "dft", "energy_above_hull_meV_per_atom": 0, "magnetic_order": "ferromagnetic", "kind_of_order_is_decided_in_this_method": false}, "notes_on_the_results": {"notes": ["They are fitted to E = −Σ J e·e over pairs of unit vectors, so a positive J favours parallel spins. There are 3 couplings, out to 7.2 Å, which take in those of longer bonds. The fit misses the energies by 0.00 meV per spin, where those energies span 0.07 meV per spin. One of the orders lies 0.07 meV per spin below the calculated order.", "All of one atom's couplings add up to: Fe −0.09 meV.", "Cooled in UppASD, the model ends in a spiral or canted state, 0.07 meV per spin below this order. In that state the Fe–Fe pairs at 6.94 Å that are parallel in this order have a mean cosine of −0.87, and the Fe–Fe pairs at 7.12 Å that are parallel in this order have a mean cosine of −0.26.", "In a classical Monte Carlo (UppASD) the cooled state orders at 0.04 K, against 0.18 K in mean field. Since that state isn't the collinear order that was calculated, neither of its temperatures is given as a value. In one direction the order has next to no stiffness, so the Monte Carlo's figure depends much on the shape of the sample that was simulated, and isn't given as a value.", "The remaining notes are on the crystal's structure and ground state.", "The crystal's relaxation began in space group F-43m with 25 atoms in the primitive cell, and didn't keep that symmetry.", "The lowest calculated mixture of competing phases rests on the fitted energy of Fe, with which that metal's compounds are usually off by 0.1 eV for each of its atoms, and seldom by over 0.3. Alloys and other metal-rich compounds of Fe are left out in r²SCAN+U, and one of them might lower the mixture.", "The magnetic order is undecided, since the lowest states are too close to rank with confidence."]}, "run_times": {"this_property": ["r²SCAN+U single point, 8 runs (50 atoms, 24 k-points, spin-polarised): 15 to 20 s each on 16 vCPUs (AMD EPYC), summing to 2.3 min.", "UppASD, classical Heisenberg Monte Carlo temperature scan with the model's ground state (1 spin and 6 couplings per cell, supercells of some thousands of spins): 27 s on 16 vCPUs (AMD EPYC).", "Together these used 44 vCPU-minutes."]}}